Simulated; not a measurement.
{"formula": "LiCaBi", "space_group": "Pnma", "property": "Raman spectrum", "method": {"name": "harmonic modes at Γ, from force constants by displacements in r²SCAN+rVV10, and Born charges and Raman tensors by perturbation theory in r²SCAN, with Placzek's formula for a powder's areas at 532 nm and 300 K, off resonance", "program": "The DFT code, with our own scripts for the modes, their symmetries and their areas", "known_error": "In our tests on 40 insulators, half of 110 measured Raman lines were met within 1.4%, and nine in ten within 7%; the line of largest area was the one that is measured strongest in 8 of 10 crystals (whose spectra we took from memory), and no efficiency was set against a measured one."}, "notes": ["Strongest means of largest area. Widths aren't calculated, and a narrow line may stand taller.", "Only a few kinds of bond are examined in naming a mode's motion, so it may also stretch others.", "The vibrations are calculated without spin–orbit coupling, which can shift them with such heavy atoms.", "The remaining notes are on the crystal's structure and ground state.", "The ground state's two gaps alone don't show whether spin–orbit coupling has inverted the bands.", "Without spin–orbit coupling, the gap in r²SCAN+rVV10 of a compound of Pb, Bi or Po can be far wider than the real one, as it is in PbTe and Bi₂Te₃.", "With spin–orbit coupling a gap in r²SCAN+rVV10 is usually too narrow, unless the bands are inverted, so it needn't be nearer the real one than the gap without."], "caution": "Some of these results are doubtful; see the notes after them.", "values": {"lines_allowed_by_symmetry": 18, "strongest_line_cm-1": 257, "strongest_line_percent_of_area": 38, "strongest_line_efficiency_1e-9_per_cm_per_sr": 2500, "total_efficiency_1e-9_per_cm_per_sr": 6400, "lines": [{"frequency_cm-1": 50, "symmetry": "Ag", "area_percent_of_strongest": 16, "kinetic_energy_and_motion": "Bi 91%"}, {"frequency_cm-1": 67, "symmetry": "B1g", "area_percent_of_strongest": 2, "kinetic_energy_and_motion": "Bi 95%"}, {"frequency_cm-1": 67, "symmetry": "B3g", "area_percent_of_strongest": 3, "kinetic_energy_and_motion": "Bi 98%"}, {"frequency_cm-1": 68, "symmetry": "Ag", "area_percent_of_strongest": 39, "kinetic_energy_and_motion": "Bi 95%"}, {"frequency_cm-1": 76, "symmetry": "B2g", "area_percent_of_strongest": "<1", "kinetic_energy_and_motion": "Bi 98%"}, {"frequency_cm-1": 82, "symmetry": "B2g", "area_percent_of_strongest": 3, "kinetic_energy_and_motion": "Bi 98%"}, {"frequency_cm-1": 130, "symmetry": "Ag", "area_percent_of_strongest": 46, "kinetic_energy_and_motion": "Ca 92%"}, {"frequency_cm-1": 140, "symmetry": "B1g", "area_percent_of_strongest": 1, "kinetic_energy_and_motion": "Ca 92%"}, {"frequency_cm-1": 141, "symmetry": "B3g", "area_percent_of_strongest": "<1", "kinetic_energy_and_motion": "Ca 98%"}, {"frequency_cm-1": 143, "symmetry": "Ag", "area_percent_of_strongest": 33, "kinetic_energy_and_motion": "Ca 85%"}, {"frequency_cm-1": 161, "symmetry": "B2g", "area_percent_of_strongest": "<1", "kinetic_energy_and_motion": "Ca 98%"}, {"frequency_cm-1": 175, "symmetry": "B2g", "area_percent_of_strongest": "<1", "kinetic_energy_and_motion": "Ca 89%"}, {"frequency_cm-1": 249, "symmetry": "B2g", "area_percent_of_strongest": "<1", "kinetic_energy_and_motion": "Li 94%; stretches Li–Bi"}, {"frequency_cm-1": 257, "symmetry": "Ag", "area_percent_of_strongest": 100, "kinetic_energy_and_motion": "Li 89%; stretches Li–Bi"}, {"frequency_cm-1": 333, "symmetry": "Ag", "area_percent_of_strongest": 12, "kinetic_energy_and_motion": "Li 98%; stretches Li–Bi"}, {"frequency_cm-1": 338, "symmetry": "B1g", "area_percent_of_strongest": "<1", "kinetic_energy_and_motion": "Li 96%; stretches Li–Bi"}, {"frequency_cm-1": 339, "symmetry": "B3g", "area_percent_of_strongest": 1, "kinetic_energy_and_motion": "Li 98%; stretches Li–Bi"}, {"frequency_cm-1": 352, "symmetry": "B2g", "area_percent_of_strongest": "<1", "kinetic_energy_and_motion": "Li 94%; stretches Li–Bi"}], "optical_modes_by_where_symmetry_allows_them": {"Raman": "6Ag + 3B1g + 6B2g + 3B3g", "infrared": "5B1u + 2B2u + 5B3u", "neither Raman nor infrared": "3Au"}, "mean_electronic_permittivity": 10.51}, "structure": {"cell": {"a": 7.752, "b": 4.698, "c": 8.441}, "sites": [["Li", "4c", 0.1513, 0.25, 0.072], ["Ca", "4c", 0.0105, 0.25, 0.7026], ["Bi", "4c", 0.2679, 0.25, 0.4001]], "relaxed_in": "r²SCAN+rVV10", "starting_structure": "a calculated one from the Materials Project"}, "ground_state": {"method": "r²SCAN+rVV10", "program": "dft", "energy_above_hull_meV_per_atom": 0, "magnetic_order": "none"}, "notes_on_the_results": {"notes": ["In the vibration at 257 cm⁻¹, with the largest move of an atom taken as 0.1 Å, the first-order changes of length include −0.05 to +0.10 Å for Li–Bi (2.83 to 2.98 Å long, and changing most at 2.98).", "With a least direct gap of only 0.86 eV in r²SCAN+rVV10, the Raman strengths are rough, and in our test a gap of 1.2 eV gave ZnO the wrong strongest line. They grow fast as a gap narrows, so any error in the gap shows in them, and a laser of 2.33 eV that is near the real gap, or above it, gives other strengths, by resonance.", "A separate calculation of its harmonic spectrum, by frozen waves, found no imaginary mode at its own wavevectors."]}, "run_times": {"this_property": ["r²SCAN+rVV10 finite-difference Γ-point phonons with their ground state (12 atoms, 90 k-points): 2.2 min on 16 vCPUs (Intel Xeon).", "r²SCAN DFPT permittivity and Born charges with their ground state (12 atoms, 90 k-points, 462-point k-mesh for the density and further k-points of its own for the field's response): 1.7 min on 16 vCPUs (AMD EPYC).", "r²SCAN DFPT Raman tensors and χ⁽²⁾ with their ground state (12 atoms, 45 k-points, 832-point k-mesh for the density and further k-points of its own for the field's response): 12 min on 16 vCPUs (Intel Xeon).", "Together these used 4.1 vCPU-hours."]}}